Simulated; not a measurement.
{"formula": "Tm2Au2In", "space_group": "P4/mbm", "property": "surface energy and work function", "of": {"face": "(2 0 1)", "termination": "Au, with Tm at 0.25 Å beneath it as cut"}, "method": {"name": "r²SCAN on a slab", "program": "our DFT code", "known_error": "In our r²SCAN tests, work functions were 0.2 eV too low on average and up to 0.7 (37 faces of 16 crystals), and five elements' mean surface energies within 21% of measurement; compounds' are untested."}, "notes": ["The surface stress is rough: in our test on one face of a metal, it went from 0.8 to 1.9 N/m with the mesh and the thickness.", "The slab is bare and stoichiometric. A learned potential (PET-OMat) chose its cut and starting positions, from which r²SCAN relaxed it. A reconstruction may have been missed, and no other thickness was tried.", "The values leave out spin–orbit coupling.", "The remaining notes are on the crystal's structure and ground state.", "Tm is calculated as trivalent, with its 4f electrons held in the core, so their moment and levels are left out. Its PAW file is pslibrary's, regenerated with an added f projector that was set by agreement with VASP.", "The ground state's values with spin–orbit coupling are our DFT code's without it, plus the changes that VASP finds in r²SCAN, since our DFT code can't add it with our PAW files that hold 4f electrons in the core."], "structure": {"cell": {"a": 7.839, "c": 3.638}, "sites": [["Tm", "4g", 0.1678, 0.6678, 0], ["Au", "4h", 0.3704, 0.8704, 0.5], ["In", "2b", 0, 0, 0.5]], "relaxed_in": "r²SCAN", "starting_structure": "a calculated one from the Materials Project", "slab": {"atoms": 40, "thickness_A": 10.7, "surface_cell": {"a": 7.84, "b": 10.69, "gamma": 90.0}}}, "values": {"surface_energy_J_per_m2": 1.11, "work_function_eV": 3.59, "tensile_surface_stress_averaged_over_directions_N_per_m": 0.8, "outer_atoms_move_out_from_slab_middle_A": {"Au": -0.21}}, "ground_state": {"method": "r²SCAN", "program": "our DFT code", "energy_above_hull_meV_per_atom": 0, "magnetic_order_without_4f_moments": "none"}, "notes_on_the_results": {"notes": ["The cut breaks 14.3 Tm–Au (2.89 to 2.97 Å), 9.5 Tm–In (3.44 Å), 4.8 Au–In (3.08 Å), 4.8 Tm–Tm (3.64 Å) and 2.4 In–In (3.64 Å) bonds per nm², for the two new faces together."]}, "run_times": {"this_property": ["The learned potential PET-OMat, first guess at the structure, which DFT may not use (10 atoms): 13 s on 4 vCPUs (AMD EPYC).", "The learned potential PET-OMat, screening and relaxations of candidate slabs, 3 runs (at most 112 atoms): from 36 s (1 face) to 2.6 min (10 faces) on 16 vCPUs, summing to 4.8 min.", "Our DFT code, r²SCAN relaxation in a fixed cell, 5 runs (cell with vacuum): from 56 s (30 atoms, 40 k-points, 5 steps) to 2.1 min (40 atoms, 20 k-points, 5 steps) on 16 vCPUs, summing to 6.7 min.", "Our DFT code, r²SCAN single point, 9 runs: from 18 s (10 atoms, 945 k-points) to 82 s (40 atoms, 42 k-points, cell with vacuum) on 16 vCPUs, summing to 7.0 min.", "Together these used 4.9 vCPU-hours.", "These runs were for 5 cuts of its faces together."]}}